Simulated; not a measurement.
{"film": "amorphous In–Ga–Zn oxide (In:Ga:Zn = 3:1:2)", "defect": "one H in an oxygen vacancy", "method": "Plane-wave PAW DFT in VASP 6.6.1, with the potentials In_d, Ga_d_GW, Zn, O and H, at 450 eV, in a periodic amorphous cell of about 72 metal atoms, made self-consistent at the one k-point (¼, ¼, ¼). Each run begins with a rough one in PBEsol, which in a charged cell gives a BRMIX warning, as it starts from neutral atoms. Every run is a single point at a structure that r²SCAN relaxed in our DFT code, in a cell that a learned potential had quenched. A defect's structure is a minimum from a search about one site. It needn't be the lowest there, nor its charge the stable one. The cell has one defect for about 100 O, and a uniform background cancels any charge. Its O are matched to the perfect film's by the least movement, which also names any vacant site, and a distance from the defect is from the nearest of that site and its H. r²SCAN and LAK are meta-GGAs, and HSE06 is a screened hybrid. A quadrupole coupling, as NMR sees it, is C_Q = eQV_zz/h, where V_zz is the largest principal value in size of the electric field gradient at the nucleus, with the atoms at rest and no spin. η is that tensor's asymmetry, from 0 to 1, and near 1 the sign of C_Q means little. Q is 2.85783 for ²H, −25.58 for ¹⁷O, 772 for ¹¹⁵In, 107 for ⁷¹Ga and 122 for ⁶⁷Zn, in mb (Pyykkö, Mol. Phys. 116, 1328, 2018), the last good to 8%. The cores are frozen, so their polarisation is left out. The atoms described are any H, any hydroxyl's O, the nearest metal to any H on metal and, where electrons are trapped, the nearby metal or pair of metals whose spheres gain most s electrons in r²SCAN. Beside an H, those must also match the metals that hold the electrons in our DFT code. If that leaves no O or no metal, the most changed one is added, which is that within 4 Å whose 1s level the defect moves most, up or down. In, Ga and Zn count as bonded to O within 2.65, 2.35 and 2.5 Å, and to H within 2.45, 2.2 and 2.25, and H to O within 1.3.", "film's_making": "The film is modelled by 7 cubic, periodic and stoichiometric cells of 168 atoms, with no surface and no hydrogen of their own. A learned potential cooled each from a melt, at 10 K/ps from 1,900 to 700 K, at no pressure. 1 more of this film's cells was dropped for beginning to crystallise. r²SCAN relaxed the cells to zero pressure, though a cube keeps a shear stress of about 1 GPa, and aged them: it put a vacancy (neutral, and +2) or a proton at each O, or a hydride beside each metal atom, relaxed, undid that and relaxed again, and kept any form that was over 0.04 eV lower with no O–O or metal–metal bond. A wider search can still find lower ones. A sputtered or ALD film isn't made so, and its structure may differ.", "known_errors": "Against PySCF's r²SCAN with all electrons in 11 small molecules, the gradients at In, Ga and Zn were on average 10 to 12% too small with the usual potentials, and 2 to 4% with semicore ones, which free the next s and p shells. With either they were about 4% too small at O, and 3% too large at H. In four cells of amorphous InGaZnO₄, semicore potentials raised In's by 10%, Ga's by 9% and Zn's by 4%. No value here is corrected for that. In five defects' cells with the usual potentials, a cutoff of 600 eV or four k-points moved an element's in r²SCAN by under 1% on average. No larger cell was tried, and no second code has repeated a film.", "lab_check": "Against seven measured couplings of Zn, Ga and O in crystalline oxides and hydroxides, r²SCAN's median miss was 20%, which misses our bar of 15%, LAK's 20% and HSE06's 18%. r²SCAN's were 20 to 26% too small at three Ga, 43% at the one Zn, and up to 17% too large at three O. With semicore potentials, which we tried afterwards, its median miss was 18%. We found none at In or H, or in a film.", "series": "Quadrupole couplings: single H atoms in oxygen vacancies in amorphous In–Ga–Zn oxide (In:Ga:Zn = 3:1:2)", "cell": {"name": "cell 3, site 132", "atoms_with_no_defect": "In36 Ga12 Zn24 O96", "side_Å": 13.04, "film's_density_g/cm³": 6.19}, "charge": "+1", "hydrogen_is": "H on metal", "metals_about_the_vacant_site_in_the_perfect_film": "In2Zn2", "atoms_within_4_Å_of_the_defect_or_described_below,_by_their_numbers_in_this_cell,_xyz_in_Å": "the vacant site: -0.09 0.37 -0.12; H 167: 0.00 0.00 0.00; Zn 62: 0.56 -1.08 -1.13; In 2: -1.32 -0.35 1.39; O 160: -2.69 0.77 0.24; O 159: 1.97 -0.04 -1.95; O 111: 0.92 -2.76 -0.11; In 33: -2.21 1.82 -1.54; O 73: -2.12 -2.06 0.34; O 115: -0.42 1.27 2.72; O 81: -1.02 3.23 -0.54; Zn 52: 1.37 1.87 2.11; Ga 37: 2.80 1.15 -0.83; O 107: -0.04 -1.49 2.71; O 129: 2.77 1.04 1.03; O 85: -0.64 1.94 -2.90; O 136: -0.50 -2.30 -2.38; Zn 58: -0.95 -3.21 -0.63; Zn 56: 1.21 -2.69 1.80; In 21: 0.57 3.33 -1.95; O 101: -2.78 -0.15 -2.47; O 126: 2.46 2.93 -1.22; In 17: -3.65 -0.95 -0.71; Zn 68: 0.69 -0.11 3.86; O 156: 1.30 3.67 1.57", "nuclei": [{"nucleus": "²H of atom 167", "is": "an H on metal", "neighbours_(and_how_many_O_each_metal_has)": "Zn at 1.67 Å (3 O), In at 1.95 Å (5 O); nearest O at 2.77 and 2.81 Å", "C_Q_MHz": {"r²SCAN": 0.057, "LAK": 0.059, "HSE06": 0.059}, "η": {"r²SCAN": 0.36, "LAK": 0.36, "HSE06": 0.35}}, {"nucleus": "¹⁷O of atom 81", "is": "the most changed O within 4 Å", "neighbours_(and_how_many_O_each_metal_has)": "Zn at 1.84 Å (4 O), In at 2.10 Å (5 O), In at 2.13 Å (5 O)", "from_the_defect_Å": 3.04, "in_the_perfect_film": "Zn at 1.86 Å (3 O), In at 2.17 Å (5 O), In at 2.21 Å (5 O), Zn at 2.35 Å (5 O)", "moved_from_there_Å": 0.29, "in_the_perfect_film_in_r²SCAN": {"C_Q_MHz": -3.16, "η": 0.65}, "C_Q_MHz": {"r²SCAN": 4.79, "LAK": 4.33, "HSE06": 5.04}, "η": {"r²SCAN": 0.39, "LAK": 0.42, "HSE06": 0.36}}, {"nucleus": "⁶⁷Zn of atom 62", "is": "the nearest metal to an H on metal", "neighbours": "O at 1.93, 2.00 and 2.04 Å; H at 1.67 Å; nearest metal Zn at 2.66 Å", "from_the_defect_Å": 1.67, "in_the_perfect_film": "O at 1.96, 1.96, 1.98 and 2.07 Å; nearest metal Zn at 2.72 Å", "moved_from_there_Å": 0.14, "in_the_perfect_film_in_r²SCAN": {"C_Q_MHz": 19.2, "η": 0.78}, "C_Q_MHz": {"r²SCAN": 18.4, "LAK": 18.9, "HSE06": 18.8}, "η": {"r²SCAN": 0.72, "LAK": 0.69, "HSE06": 0.71}}], "other_atoms_within_4_Å": {"columns": "the atom (and its neighbours), its distance from the defect in Å, C_Q in MHz in the perfect film in r²SCAN, the same here in r²SCAN, LAK and HSE06, and η here in r²SCAN", "rows": ["In 2 (5 O and 1 H, was 6 O) 1.95 168 -169 -167 -180 0.75", "O 160 (In3, was In3Zn) 2.66 -2.75 -3.64 -3.42 -3.82 0.94", "O 159 (GaZn2) 2.77 -4.44 -4.52 -4.35 -4.67 0.71", "O 111 (Zn4) 2.91 0.65 0.86 0.67 0.97 0.65", "In 33 (5 O) 2.94 374 253 249 267 0.27", "O 73 (In2GaZn) 2.97 1.36 1.44 1.41 1.44 0.22", "O 115 (InGaZn2) 2.99 -2.77 2.86 2.69 3.01 0.81", "Zn 52 (4 O, was 5 O) 3.05 -27.5 32.6 33.2 33.3 0.09", "Ga 37 (4 O) 3.07 -14.5 15.6 15.6 16.2 0.86", "O 107 (In2Zn2) 3.10 0.77 -0.73 -0.71 -0.79 0.94", "O 129 (InGaZn2) 3.13 -3.81 3.29 3.04 3.47 0.94", "O 85 (In3) 3.24 4.14 4.34 3.74 4.69 0.54", "O 136 (InZn3) 3.35 -2.54 -2.72 -2.65 -2.87 0.98", "Zn 58 (4 O) 3.41 17.2 16.6 17.0 17.0 0.58", "Zn 56 (4 O) 3.46 -8.2 -10.6 -10.7 -11.1 0.54", "In 21 (5 O) 3.55 174 179 177 188 0.77", "O 101 (In3Zn) 3.61 -1.21 -1.97 -1.89 -2.06 0.47", "O 126 (In2Ga) 3.78 5.13 5.44 5.18 5.64 0.17", "In 17 (6 O) 3.84 -126 -214 -213 -227 0.35", "Zn 68 (4 O) 3.92 -26.3 28.3 28.8 29.0 0.82", "O 156 (In2Zn) 3.96 5.88 4.36 4.03 4.57 0.34"]}, "run_times": ["r²SCAN ground state, with core levels and field gradients, in VASP, 2 runs (168 atoms): 530 to 712 s each on 16 vCPUs (AMD EPYC, Intel Xeon).", "LAK ground state, with core levels and field gradients, in VASP (168 atoms): 482 s on 16 vCPUs (Intel Xeon).", "HSE06 ground state, with core levels and field gradients, in VASP (168 atoms): 4,287 s on 16 vCPUs (AMD EPYC)."]}